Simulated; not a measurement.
{"formula": "Rb2NaPbF6", "space_group": "I4/m", "property": "altermagnetism and spin splitting", "method": {"name": "r²SCAN", "program": "dft", "known_error": "Its classing of a given order agreed with a second analysis for all 137 antiferromagnets in our tests, so it is as sure as the calculated order and structure."}, "notes": ["The values leave out spin–orbit coupling.", "The remaining notes are on the crystal's structure and ground state.", "r²SCAN can choose the wrong magnetic order, or give one to a crystal that really has none."], "caution": "The crystal's structure or ground state is in some doubt; see the notes after the results.", "values": {"is_altermagnet": false, "largest_spin_moment_within_a_sphere_μB": 0.17}, "structure": {"cell": {"a": 6.266, "c": 9.022}, "sites": [["Rb", "4d", 0, 0.5, 0.25], ["Na", "2a", 0, 0, 0], ["Pb", "2b", 0, 0, 0.5], ["F", "4e", 0, 0, 0.252], ["F", "8h", 0.2101, 0.2928, 0]], "relaxed_in": "r²SCAN", "starting_structure": "a calculated one from the Open Quantum Materials Database"}, "ground_state": {"method": "r²SCAN", "program": "dft", "energy_above_hull_meV_per_atom": 41, "magnetic_order": "antiferromagnetic"}, "notes_on_the_results": {"notes": ["In the calculated order, spins are parallel out to 3.16 Å, and opposed in all of the F1–F2 pairs at 3.20 Å and in none of the F2–F2 pairs at 3.70 Å. An element's sites are numbered as they come in the structure. The real crystal's pattern can be another.", "It isn't an altermagnet, since a translation takes one spin's atoms to the other's, which makes the two spins' bands the same at every k-point. None of the orders that were searched is one.", "The remaining notes are on the crystal's structure and ground state.", "In r²SCAN, a gap as narrow as this crystal's is often half the real one, or less.", "By the formula's charges, its Pb has a partly filled s shell, so in the real crystal those ions may split into two valences, and have no moments. In our tests the lowest forms of BaBiO₃, SrBiO₃ and BiO₂ had two Bi sites and no moments."]}}